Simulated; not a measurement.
{"material": "amorphous SiO₂/largely crystalline HfO₂ with an oxide layer of Nb", "family": "dipole layers between amorphous silica and largely crystalline hafnia", "design": {"dopant": "Nb", "codopant": null, "share": 50}, "added_cations_1e14_per_cm2": {"Nb": 7.26}, "method": "Learned potentials made this structure. NEP89 quenched the two films, and PET-MAD relaxed them, and then, with every mass set to 25 u, melted the middle of the stack at 5000 K, held it at 3200 K for 4.5 ps, cooled it to 1400 K in 9 ps and then to 100 K, and relaxed it. r²SCAN at 500 eV (PAW, Γ point, dipole correction) then relaxed it for up to 12 steps, towards 0.12 eV/Å. Atoms tagged 0 stayed where the potentials put them, and those tagged 2 moved as one body. The undoped stacks' and crystalline oxides' values were calculated beforehand in the DFT code, with the same PAW files. A threshold shift is the vacuum step of a blank, which is the same stack with a layer of HfO₂, less this stack's.", "check_against_measurements": "This method missed its check: for six elements, differences between mean shifts were 0.32 V off, where 0.25 was allowed and predicting no change gives 0.44. That supports a large change's direction, and not its size. The other quantities are unchecked. No measured shift was compared for Nb.", "limits": "There is no silicon channel, gate metal or fixed charge, and the layer was put at the interface by hand. The potentials have no explicit long-range electrostatics. PET-MAD's energies favour large dipoles more than r²SCAN's do, so it probably exaggerates differences between layers. The slab's free faces can set its gap. The melt's height is fixed by an assumed volume for each oxide, which the added thickness mostly repeats.", "note": "This is one small glass. Its step scatters from glass to glass by 0.6 to 1.2 V, depending on the layer, so only the mean of many is a prediction. A state's shares are as the DFT code divides it among the atoms, and another division would give other shares.", "zero_of_the_shifts": "The blank only adds HfO₂ to HfO₂, which should shift nothing, yet its vacuum step lies 0.26 ± 0.05 V from that of the stack with no layer, for an unknown cause. So the zero of these shifts is unsure by about that much, and those from the blank were mostly more negative than the measured ones. This layer's mean shift is negative from the blank and positive from the stack with no layer, so the calculation doesn't show which way it moves a threshold.", "threshold_shift_of_all_cells_V": {"mean": -0.194, "standard_error": 0.054, "cells": 128, "mean_from_the_stack_with_no_layer": 0.071}, "r2SCAN": {"vacuum_step_hafnia_less_silica_eV": -0.86, "slab_gap_eV": 2.578, "highest_filled_state_shares": {"O": 0.94, "Si": 0.0, "Hf": 0.05, "Nb": 0.0}, "lowest_empty_state_shares": {"O": 0.31, "Si": 0.0, "Hf": 0.04, "Nb": 0.64}, "threshold_shift_V": -1.035, "largest_force_left_eV_per_angstrom": 0.078, "dopants": {"Nb": {"effective_coordination_number": 4.38, "oxygen_bond_angstrom": 1.909, "share_of_its_oxygens_on_Si": 0.2, "share_of_its_oxygens_on_Hf": 0.57}}, "Si_O_Si_bridges": 42, "oxygens_on_one_Si": 12, "O_O_bonds": 0}, "structure_from_the_learned_potentials": {"cell_angstrom": [10.5, 10.5, 30.0], "elements": "O O O O Si Si O Si Si Si Si O O Si O O O O Si O O O Si O O O Si Si O Si Si Si Si O O O O Si O O O Si O Si O O O O Si O O O O O O Si Si O Si O O O O O Si O O O O Si O O Hf O O O O O O O O O O O O O O Hf O Hf O Hf O O Hf O O O O O Hf Hf O Hf O O O O O Hf O Hf Hf Hf O Hf O Hf O Hf O O O O O O Hf Hf Hf O Hf O O O Hf Hf Hf O O O O Hf Hf O O O O O O Nb O Nb Nb Nb Nb O O O Nb O O O O O O Nb O O O O O Nb", "tags": "1110011010111111010010010010010001010111011110111000001101001110101001011121111211222112221122121211212122222221122212121212111222121121211211121111111111111111111111111111", "positions_angstrom": [[1.2, 2.945, 10.484], [10.269, 5.832, 13.501], [7.236, 6.197, 13.584], [1.158, 9.436, 7.441], [10.282, 9.322, 8.247], [5.806, 6.294, 12.841], [4.131, 2.626, 11.794], [3.871, 9.848, 6.755], [0.858, 2.403, 11.997], [7.702, 5.45, 6.707], [4.444, 0.022, 9.497], [3.785, 7.392, 10.89], [1.158, 5.272, 11.247], [0.841, 8.209, 16.312], [4.07, 0.982, 13.55], [9.741, 2.198, 12.142], [6.388, 6.367, 6.508], [1.305, 0.508, 14.506], [8.786, 3.986, 9.1], [4.925, 8.612, 6.585], [10.236, 4.654, 9.161], [4.45, 1.598, 9.077], [5.206, 7.167, 7.268], [5.983, 9.976, 9.724], [5.641, 7.363, 8.833], [8.546, 9.056, 5.667], [3.353, 7.753, 12.435], [4.771, 2.083, 7.564], [7.656, 3.997, 5.972], [1.139, 4.449, 9.886], [1.164, 9.407, 5.829], [3.706, 4.853, 8.164], [9.131, 0.048, 6.07], [4.665, 5.109, 9.488], [3.899, 6.18, 7.228], [8.198, 3.622, 10.568], [9.299, 10.493, 7.7], [8.177, 2.429, 11.705], [7.641, 1.142, 10.903], [2.139, 6.808, 12.889], [9.624, 7.906, 7.787], [9.875, 8.957, 11.257], [2.788, 9.197, 13.0], [6.986, 10.166, 11.025], [6.091, 10.068, 12.352], [0.422, 7.996, 5.421], [3.78, 10.49, 10.948], [6.153, 6.497, 11.274], [5.035, 6.576, 10.11], [3.931, 3.467, 7.332], [6.352, 2.299, 7.431], [4.395, 0.877, 6.52], [0.125, 0.099, 5.364], [2.744, 9.601, 5.57], [0.673, 6.618, 16.738], [1.288, 9.65, 13.658], [9.46, 7.758, 6.151], [10.279, 7.406, 11.474], [7.792, 2.586, 6.778], [8.871, 6.288, 5.931], [4.968, 4.963, 13.052], [7.188, 2.71, 13.014], [4.788, 7.589, 13.298], [8.246, 1.367, 5.788], [3.457, 1.17, 12.006], [8.867, 2.793, 7.989], [1.825, 1.089, 11.988], [2.251, 5.004, 8.862], [7.91, 5.144, 8.312], [0.707, 6.364, 12.285], [3.472, 9.816, 8.343], [0.009, 9.443, 9.841], [4.664, 0.714, 20.47], [3.643, 0.301, 18.716], [1.51, 9.46, 24.634], [3.288, 7.774, 18.992], [0.076, 9.662, 12.551], [7.713, 2.324, 17.185], [8.671, 0.774, 15.16], [6.752, 5.962, 24.636], [8.43, 6.147, 20.964], [1.352, 3.148, 13.358], [1.824, 7.71, 22.817], [9.567, 9.465, 24.584], [9.564, 5.969, 24.591], [6.153, 3.732, 15.335], [8.596, 0.597, 19.015], [5.605, 0.712, 24.205], [4.354, 4.22, 22.624], [8.196, 5.966, 23.114], [8.408, 7.717, 18.98], [4.548, 7.674, 20.567], [4.354, 0.713, 22.618], [7.08, 4.214, 22.821], [4.344, 7.601, 17.211], [7.079, 0.714, 22.82], [3.174, 1.104, 16.261], [4.31, 5.972, 24.582], [2.77, 4.271, 19.104], [3.101, 2.385, 20.8], [5.608, 4.214, 24.208], [7.273, 9.479, 19.248], [7.078, 7.714, 22.823], [7.35, 2.394, 19.292], [1.828, 0.712, 22.816], [9.607, 0.714, 22.63], [9.566, 2.464, 24.585], [6.753, 9.464, 24.636], [1.825, 4.216, 22.811], [2.942, 9.462, 23.1], [4.311, 9.465, 24.573], [9.847, 0.684, 20.542], [2.104, 9.511, 19.104], [0.362, 0.712, 24.211], [9.606, 4.216, 22.631], [5.604, 7.713, 24.209], [5.762, 9.452, 20.671], [0.362, 4.213, 24.212], [1.06, 2.972, 16.24], [0.36, 7.711, 24.215], [0.452, 9.347, 20.251], [1.509, 5.959, 24.635], [5.612, 2.628, 20.402], [1.509, 2.466, 24.628], [7.838, 4.269, 18.93], [4.954, 2.656, 17.401], [5.084, 3.062, 13.54], [2.945, 5.964, 23.103], [8.194, 9.464, 23.112], [4.312, 2.465, 24.572], [7.186, 6.023, 19.35], [6.753, 2.464, 24.632], [6.044, 0.677, 18.824], [7.291, 9.579, 17.17], [8.197, 2.464, 23.111], [9.723, 7.652, 20.528], [2.944, 2.465, 23.098], [5.805, 7.731, 18.691], [8.514, 9.433, 20.969], [9.607, 7.711, 22.63], [0.387, 2.535, 20.907], [4.386, 4.379, 20.422], [5.388, 9.86, 14.187], [4.354, 7.712, 22.62], [5.525, 6.216, 16.231], [8.742, 7.25, 15.65], [0.412, 4.071, 18.527], [3.172, 5.771, 16.999], [0.963, 8.417, 14.7], [1.423, 5.573, 18.202], [3.664, 3.487, 15.096], [4.767, 4.542, 16.651], [8.758, 5.816, 14.59], [2.025, 2.287, 15.005], [4.758, 0.858, 17.041], [5.756, 5.972, 20.747], [7.163, 9.02, 14.504], [3.184, 9.529, 20.911], [8.422, 9.467, 15.811], [5.941, 1.036, 15.344], [8.264, 9.14, 11.137], [5.264, 4.906, 18.499], [4.701, 9.266, 16.128], [2.142, 8.747, 17.127], [1.078, 0.97, 18.996], [1.52, 2.709, 19.565], [8.809, 4.049, 15.262], [0.747, 6.656, 19.524], [3.275, 6.017, 21.026], [10.098, 9.142, 16.766], [8.343, 2.141, 20.974], [7.709, 2.444, 15.448]]}, "structure_after_r2SCAN": {"cell_angstrom": [10.5, 10.5, 30.0], "elements": "O O O O Si Si O Si Si Si Si O O Si O O O O Si O O O Si O O O Si Si O Si Si Si Si O O O O Si O O O Si O Si O O O O Si O O O O O O Si Si O Si O O O O O Si O O O O Si O O Hf O O O O O O O O O O O O O O Hf O Hf O Hf O O Hf O O O O O Hf Hf O Hf O O O O O Hf O Hf Hf Hf O Hf O Hf O Hf O O O O O O Hf Hf Hf O Hf O O O Hf Hf Hf O O O O Hf Hf O O O O O O Nb O Nb Nb Nb Nb O O O Nb O O O O O O Nb O O O O O Nb", "tags": "1110011010111111010010010010010001010111011110111000001101001110101001011121111211222112221122121211212122222221122212121212111222121121211211121111111111111111111111111111", "positions_angstrom": [[1.225, 2.86, 10.397], [10.252, 5.795, 13.442], [7.258, 6.091, 13.511], [1.158, 9.436, 7.441], [10.282, 9.322, 8.247], [5.821, 6.198, 12.79], [4.11, 2.541, 11.722], [3.871, 9.848, 6.755], [0.891, 2.313, 11.914], [7.702, 5.45, 6.707], [4.48, 0.01, 9.457], [3.783, 7.321, 10.846], [1.147, 5.131, 11.265], [0.883, 8.061, 16.186], [4.084, 0.865, 13.461], [9.774, 2.141, 12.069], [6.388, 6.367, 6.508], [1.318, 0.396, 14.432], [8.786, 3.986, 9.1], [4.925, 8.612, 6.585], [10.24, 4.64, 9.162], [4.45, 1.598, 9.077], [5.206, 7.167, 7.268], [6.025, 9.968, 9.614], [5.641, 7.363, 8.833], [8.546, 9.056, 5.667], [3.355, 7.653, 12.39], [4.771, 2.083, 7.564], [7.656, 3.997, 5.972], [1.149, 4.386, 9.861], [1.164, 9.407, 5.829], [3.706, 4.853, 8.164], [9.131, 0.048, 6.07], [4.694, 5.072, 9.46], [3.899, 6.18, 7.228], [8.19, 3.587, 10.551], [9.299, 10.493, 7.7], [8.216, 2.344, 11.624], [7.736, 1.052, 10.799], [2.182, 6.67, 12.865], [9.624, 7.906, 7.787], [9.889, 8.878, 11.198], [2.748, 9.093, 12.888], [7.041, 10.095, 10.908], [6.148, 10.004, 12.233], [0.422, 7.996, 5.421], [3.836, 10.398, 10.907], [6.174, 6.451, 11.232], [5.049, 6.538, 10.084], [3.931, 3.467, 7.332], [6.352, 2.299, 7.431], [4.395, 0.877, 6.52], [0.125, 0.099, 5.364], [2.744, 9.601, 5.57], [0.738, 6.464, 16.574], [1.272, 9.554, 13.568], [9.46, 7.758, 6.151], [10.381, 7.346, 11.387], [7.792, 2.586, 6.778], [8.871, 6.288, 5.931], [4.994, 4.859, 12.974], [7.221, 2.58, 12.925], [4.796, 7.494, 13.248], [8.246, 1.367, 5.788], [3.459, 1.076, 11.938], [8.867, 2.793, 7.989], [1.829, 0.977, 11.889], [2.251, 5.004, 8.862], [7.91, 5.144, 8.312], [0.735, 6.284, 12.25], [3.472, 9.816, 8.343], [0.041, 9.443, 9.829], [4.764, 0.562, 20.298], [3.74, 0.147, 18.539], [1.634, 9.307, 24.439], [3.398, 7.627, 18.808], [0.017, 9.597, 12.516], [7.78, 2.152, 17.017], [8.742, 0.642, 14.99], [6.877, 5.808, 24.442], [8.555, 5.995, 20.759], [1.402, 3.026, 13.284], [1.949, 7.556, 22.623], [9.692, 9.312, 24.39], [9.688, 5.816, 24.397], [6.217, 3.606, 15.206], [8.696, 0.442, 18.825], [5.729, 0.559, 24.011], [4.479, 4.066, 22.429], [8.321, 5.812, 22.92], [8.518, 7.586, 18.794], [4.667, 7.51, 20.38], [4.479, 0.559, 22.424], [7.205, 4.061, 22.626], [4.449, 7.461, 17.041], [7.204, 0.56, 22.626], [3.271, 0.964, 16.109], [4.435, 5.819, 24.388], [2.874, 4.11, 18.897], [3.206, 2.24, 20.603], [5.733, 4.06, 24.014], [7.378, 9.332, 19.072], [7.203, 7.561, 22.629], [7.448, 2.254, 19.123], [1.952, 0.559, 22.622], [9.731, 0.56, 22.436], [9.691, 2.31, 24.391], [6.878, 9.311, 24.442], [1.95, 4.063, 22.617], [3.067, 9.308, 22.906], [4.436, 9.311, 24.379], [9.959, 0.536, 20.346], [2.199, 9.354, 18.932], [0.486, 0.558, 24.017], [9.73, 4.063, 22.437], [5.729, 7.56, 24.015], [5.871, 9.304, 20.486], [0.487, 4.059, 24.018], [1.161, 2.842, 16.192], [0.484, 7.557, 24.021], [0.56, 9.209, 20.077], [1.633, 5.805, 24.44], [5.718, 2.486, 20.221], [1.634, 2.312, 24.434], [7.915, 4.124, 18.717], [5.036, 2.523, 17.254], [5.113, 2.943, 13.443], [3.07, 5.81, 22.909], [8.319, 9.31, 22.918], [4.436, 2.311, 24.378], [7.307, 5.885, 19.167], [6.878, 2.31, 24.438], [6.138, 0.542, 18.659], [7.328, 9.48, 16.987], [8.321, 2.31, 22.917], [9.827, 7.518, 20.344], [3.068, 2.312, 22.904], [5.916, 7.582, 18.507], [8.624, 9.284, 20.779], [9.732, 7.557, 22.436], [0.507, 2.379, 20.742], [4.492, 4.225, 20.236], [5.477, 9.756, 14.067], [4.478, 7.559, 22.426], [5.619, 6.08, 16.055], [8.724, 7.114, 15.631], [0.488, 3.97, 18.426], [3.254, 5.655, 16.818], [0.936, 8.3, 14.575], [1.528, 5.438, 18.04], [3.716, 3.356, 14.973], [4.843, 4.414, 16.497], [8.758, 5.704, 14.54], [2.084, 2.148, 14.924], [4.853, 0.726, 16.907], [5.878, 5.817, 20.562], [7.241, 8.886, 14.352], [3.29, 9.38, 20.72], [8.501, 9.333, 15.669], [6.011, 0.939, 15.17], [8.278, 9.02, 11.024], [5.345, 4.786, 18.324], [4.783, 9.141, 15.97], [2.21, 8.596, 16.952], [1.178, 0.823, 18.811], [1.611, 2.565, 19.378], [8.868, 3.923, 15.149], [0.876, 6.567, 19.333], [3.389, 5.866, 20.821], [10.148, 8.998, 16.666], [8.465, 2.0, 20.777], [7.786, 2.301, 15.286]]}, "run_times": ["melt and quench of 2 cells with the learned potential PET-MAD, 64 runs (172 atoms): 2,460 to 5,323 s each on 4 vCPUs (AMD EPYC, Intel Xeon).", "r²SCAN relaxation, 128 runs (172 atoms): 103 to 619 s each on 16 vCPUs (AMD EPYC, Intel Xeon).", "HSE06 single point, 4 runs (172 atoms): 422 to 573 s each on 16 vCPUs (AMD EPYC)."]}